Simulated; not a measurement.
{"material": "amorphous Lu₀.₉Hf₀.₁O₁.₅₅ on GaN", "family": "amorphous insulators on GaN and silicon carbide", "design": {"channel": "GaN", "host": "Lu", "guest": "Hf", "share": 0.1, "nitrogen": 0}, "what": "one cell of amorphous Lu₀.₉Hf₀.₁O₁.₅₅", "formula": "Hf4Lu36O62", "method": "Quenched from the melt with the learned potential PET-MAD, which also gave the vibrations, and relaxed with its cell in r²SCAN (our DFT code). The gap with vibrations is from one snapshot, so its difference from the gap at rest is noisy. A gap is at Γ. It passes over one filled level for every 20 anions, and up to as many empty ones that are spread over fewer than ten atoms. The optical permittivity is from r²SCAN in VASP.", "check_against_measurements": {"summary": "Barriers for holes were compared with 18 photoemission values from three groups, mostly of simple oxides on GaN. A change of insulator within one group's values was 0.63 eV off, against 1.03 eV for predicting no change, but among the metal oxides alone it was hardly better than predicting no change. Barriers for electrons failed the same check (1.6 eV off, no better than no change), and oxynitrides, the interface's own dipole and the other properties are unchecked.", "properties": {"barrier for holes": {"bar": "missed, with an error in a change of 0.63 eV, where 0.5 was allowed and predicting no change gives 1.03", "least_change_taken_as_resolved": "0.65 eV"}}, "failed": {"barrier for electrons": "an error in a change of 1.63 eV, against a bar of 0.50 and 1.60 for predicting no change"}}, "known_limit": "Against 12 measured cases on GaN and SiC, ten of this method's conduction edges were within about 0.8 eV, as often high as low. MgO's was about 3 eV too low, and that of an oxide of Al and Ti 1.5 eV too high. So a change in the barrier for electrons between insulators was no better than predicting none.", "caveats": ["By our own rule, a cell is partly crystallised if its cations' strongest Bragg peak is over half a perfect crystal's. Glassy ones have 0.15 to 0.4 of it, and some lie between.", "The hybrid's gaps of these glasses can miss those of real films by about 2 eV either way. Silica's is 9.9 eV against a measured 8.9 (Afanas'ev and Stesmans, 2000), and MgO's barriers on GaN are 2.3 eV for holes and 0.1 for electrons, against a measured 1.2 and 2.8 (Supardan and colleagues, 2019)."], "quench_ps": 14.4, "partly_crystallised": false, "density_g_cm3": 9.492, "optical_permittivity_zz": 3.758, "gap_ev": {"r2scan": 4.123, "hse06": 5.272, "dielectric_dependent_pbe0": 6.157, "dielectric_dependent_pbe0_with_vibrations": 5.975}, "cations": {"Hf": {"anions_around": 6.5, "median_bond_angstrom": 2.129}, "Lu": {"anions_around": 6.333, "median_bond_angstrom": 2.24}}, "largest_force_left_ev_angstrom": 0.013, "structure_from_learned_potential": {"lattice_angstrom": [[11.17, 0.0, 0.0], [0.0, 11.17, 0.0], [0.0, 0.0, 11.17]], "sites_fractional": [["O", 0.4157, 0.6743, 0.2693], ["Lu", 0.3076, 0.5268, 0.9569], ["Lu", 0.2688, 0.2059, 0.1245], ["Lu", 0.5489, 0.0543, 0.125], ["O", 0.3338, 0.8702, 0.4438], ["O", 0.8777, 0.7449, 0.7612], ["O", 0.0713, 0.6366, 0.6245], ["Lu", 0.6957, 0.3193, 0.7279], ["Lu", 0.4956, 0.3038, 0.4308], ["Lu", 0.7495, 0.1254, 0.9356], ["O", 0.6622, 0.9579, 0.9896], ["O", 0.2978, 0.3215, 0.9508], ["Lu", 0.825, 0.8471, 0.9859], ["Lu", 0.2168, 0.531, 0.5558], ["O", 0.665, 0.8592, 0.7114], ["O", 0.3806, 0.6393, 0.5346], ["O", 0.6115, 0.4799, 0.5536], ["O", 0.3486, 0.1895, 0.7393], ["Lu", 0.038, 0.0312, 0.9171], ["O", 0.6137, 0.2337, 0.561], ["Lu", 0.5331, 0.9152, 0.8551], ["Hf", 0.8129, 0.6106, 0.1645], ["O", 0.345, 0.3938, 0.5002], ["O", 0.285, 0.4941, 0.7455], ["O", 0.464, 0.2444, 0.0924], ["Lu", 0.7001, 0.8442, 0.3721], ["O", 0.9857, 0.3034, 0.1135], ["Lu", 0.9489, 0.4917, 0.6878], ["O", 0.0428, 0.0728, 0.3097], ["Lu", 0.2904, 0.9288, 0.0214], ["O", 0.7428, 0.4619, 0.0823], ["O", 0.1004, 0.1118, 0.5394], ["Lu", 0.2064, 0.2514, 0.4581], ["O", 0.8557, 0.8297, 0.5067], ["O", 0.1935, 0.6708, 0.9001], ["O", 0.0639, 0.838, 0.3736], ["O", 0.3678, 0.1471, 0.4806], ["Lu", 0.0361, 0.9256, 0.1883], ["O", 0.8274, 0.9962, 0.3402], ["O", 0.6002, 0.1297, 0.7947], ["O", 0.8526, 0.0672, 0.5761], ["Lu", 0.0747, 0.4481, 0.2215], ["Lu", 0.2181, 0.0318, 0.6886], ["O", 0.5968, 0.4242, 0.3211], ["Lu", 0.5309, 0.5927, 0.3929], ["O", 0.7791, 0.4935, 0.7951], ["Hf", 0.9869, 0.9808, 0.4589], ["O", 0.1511, 0.0623, 0.0655], ["O", 0.5527, 0.6376, 0.7687], ["Hf", 0.8381, 0.9046, 0.6814], ["O", 0.5768, 0.9753, 0.4909], ["O", 0.0418, 0.4223, 0.8405], ["Lu", 0.7755, 0.4315, 0.4401], ["O", 0.9073, 0.0219, 0.0682], ["O", 0.8447, 0.5776, 0.5482], ["O", 0.961, 0.5471, 0.0727], ["O", 0.559, 0.1629, 0.3114], ["O", 0.5658, 0.9014, 0.242], ["O", 0.8599, 0.9931, 0.8355], ["Lu", 0.4914, 0.1042, 0.6373], ["O", 0.1037, 0.3613, 0.5963], ["O", 0.8989, 0.5356, 0.3138], ["O", 0.8468, 0.3436, 0.6005], ["O", 0.8106, 0.2652, 0.3495], ["O", 0.9063, 0.772, 0.1587], ["Lu", 0.458, 0.5091, 0.668], ["Lu", 0.0829, 0.7699, 0.7767], ["Lu", 0.2505, 0.7407, 0.3282], ["Lu", 0.9039, 0.393, 0.9658], ["O", 0.5171, 0.3843, 0.7935], ["O", 0.6757, 0.6722, 0.2735], ["Lu", 0.5316, 0.7246, 0.1261], ["Lu", 0.6287, 0.5256, 0.923], ["O", 0.442, 0.8189, 0.99], ["Lu", 0.462, 0.8135, 0.5723], ["O", 0.6154, 0.7263, 0.5015], ["Lu", 0.6265, 0.3246, 0.1542], ["O", 0.0392, 0.9152, 0.6471], ["O", 0.1945, 0.9323, 0.8455], ["Lu", 0.8977, 0.1639, 0.2106], ["Lu", 0.2001, 0.3257, 0.7819], ["O", 0.1986, 0.3018, 0.2759], ["Lu", 0.7161, 0.1225, 0.4346], ["O", 0.8544, 0.2445, 0.8267], ["O", 0.4057, 0.942, 0.7001], ["O", 0.7201, 0.163, 0.125], ["O", 0.1925, 0.8146, 0.1561], ["O", 0.101, 0.1557, 0.7844], ["O", 0.7084, 0.6911, 0.0212], ["Lu", 0.9758, 0.6753, 0.4506], ["O", 0.3566, 0.0398, 0.1854], ["O", 0.2005, 0.536, 0.1142], ["O", 0.4306, 0.0599, 0.9522], ["Lu", 0.43, 0.0083, 0.3584], ["Lu", 0.9642, 0.2039, 0.6578], ["Hf", 0.4649, 0.2379, 0.9019], ["O", 0.1411, 0.5846, 0.3817], ["O", 0.6417, 0.3008, 0.948], ["Lu", 0.0908, 0.6837, 0.0525], ["O", 0.0145, 0.834, 0.9524], ["O", 0.4788, 0.5557, 0.0322], ["Lu", 0.7117, 0.6604, 0.6629]]}, "structure_after_r2scan": {"lattice_angstrom": [[11.103, -0.104, -0.173], [-0.104, 11.359, -0.155], [-0.173, -0.155, 11.108]], "sites_fractional": [["O", 0.4157, 0.673, 0.2657], ["Lu", 0.2996, 0.5272, 0.9562], ["Lu", 0.2739, 0.2109, 0.1234], ["Lu", 0.5537, 0.0534, 0.1254], ["O", 0.3371, 0.8665, 0.4358], ["O", 0.8733, 0.753, 0.7644], ["O", 0.0733, 0.6351, 0.6278], ["Lu", 0.6976, 0.3169, 0.7307], ["Lu", 0.4969, 0.3049, 0.4329], ["Lu", 0.7512, 0.1229, 0.9348], ["O", 0.664, 0.9568, 0.9865], ["O", 0.3009, 0.3233, 0.9519], ["Lu", 0.8233, 0.8454, 0.9807], ["Lu", 0.2156, 0.5275, 0.5554], ["O", 0.6591, 0.8587, 0.7092], ["O", 0.3804, 0.6364, 0.5348], ["O", 0.6085, 0.4747, 0.5497], ["O", 0.3487, 0.1877, 0.7384], ["Lu", 0.0388, 0.0326, 0.9181], ["O", 0.6149, 0.2304, 0.5629], ["Lu", 0.527, 0.9161, 0.8536], ["Hf", 0.8125, 0.6157, 0.1653], ["O", 0.3428, 0.3895, 0.5015], ["O", 0.2868, 0.4908, 0.7463], ["O", 0.4706, 0.246, 0.0924], ["Lu", 0.6957, 0.8459, 0.3738], ["O", 0.9768, 0.308, 0.1171], ["Lu", 0.9531, 0.4893, 0.6917], ["O", 0.0437, 0.0732, 0.315], ["Lu", 0.2906, 0.9318, 0.0245], ["O", 0.7401, 0.4667, 0.0853], ["O", 0.1003, 0.1101, 0.5439], ["Lu", 0.2034, 0.2456, 0.4538], ["O", 0.8536, 0.8285, 0.5054], ["O", 0.1843, 0.6681, 0.8974], ["O", 0.0618, 0.8375, 0.3749], ["O", 0.3673, 0.1474, 0.4746], ["Lu", 0.0381, 0.9264, 0.1887], ["O", 0.8252, 0.9955, 0.3433], ["O", 0.5994, 0.1294, 0.7951], ["O", 0.8515, 0.0654, 0.5794], ["Lu", 0.0754, 0.454, 0.2228], ["Lu", 0.2159, 0.0307, 0.6909], ["O", 0.5966, 0.4229, 0.32], ["Lu", 0.5304, 0.5908, 0.388], ["O", 0.7862, 0.4901, 0.8028], ["Hf", 0.9855, 0.9778, 0.4604], ["O", 0.153, 0.0671, 0.0692], ["O", 0.5606, 0.6317, 0.7705], ["Hf", 0.8314, 0.9077, 0.6791], ["O", 0.5784, 0.9746, 0.4887], ["O", 0.0453, 0.414, 0.8433], ["Lu", 0.7753, 0.4322, 0.4401], ["O", 0.9087, 0.0224, 0.0698], ["O", 0.845, 0.5771, 0.5536], ["O", 0.9599, 0.5487, 0.0751], ["O", 0.5609, 0.1611, 0.3129], ["O", 0.5618, 0.902, 0.2385], ["O", 0.8591, 0.993, 0.8352], ["Lu", 0.4898, 0.1029, 0.6341], ["O", 0.104, 0.3581, 0.5942], ["O", 0.8955, 0.5406, 0.3164], ["O", 0.8474, 0.3441, 0.6019], ["O", 0.8095, 0.2667, 0.3473], ["O", 0.9084, 0.7733, 0.1546], ["Lu", 0.4602, 0.5049, 0.668], ["Lu", 0.0794, 0.7745, 0.7778], ["Lu", 0.2504, 0.7342, 0.3244], ["Lu", 0.9009, 0.394, 0.9644], ["O", 0.52, 0.3804, 0.7918], ["O", 0.6739, 0.6752, 0.2715], ["Lu", 0.5297, 0.7264, 0.1227], ["Lu", 0.628, 0.5245, 0.9246], ["O", 0.439, 0.8236, 0.9889], ["Lu", 0.4634, 0.8129, 0.5686], ["O", 0.6163, 0.7242, 0.501], ["Lu", 0.6382, 0.3215, 0.1577], ["O", 0.0381, 0.914, 0.646], ["O", 0.1946, 0.9331, 0.8467], ["Lu", 0.9032, 0.1649, 0.2116], ["Lu", 0.204, 0.3216, 0.7796], ["O", 0.1966, 0.305, 0.2728], ["Lu", 0.7172, 0.125, 0.4332], ["O", 0.8552, 0.2402, 0.8264], ["O", 0.4021, 0.9427, 0.6937], ["O", 0.7229, 0.1592, 0.1255], ["O", 0.196, 0.8185, 0.1577], ["O", 0.1018, 0.1549, 0.788], ["O", 0.706, 0.6917, 0.0211], ["Lu", 0.9748, 0.6768, 0.4561], ["O", 0.3601, 0.0469, 0.1818], ["O", 0.1994, 0.5444, 0.1185], ["O", 0.4331, 0.0612, 0.9503], ["Lu", 0.4286, 0.0071, 0.3546], ["Lu", 0.9638, 0.2055, 0.6598], ["Hf", 0.4688, 0.2376, 0.9025], ["O", 0.1377, 0.5845, 0.3823], ["O", 0.6493, 0.2998, 0.9493], ["Lu", 0.0876, 0.6863, 0.052], ["O", 0.017, 0.8391, 0.9562], ["O", 0.4744, 0.5621, 0.0238], ["Lu", 0.7131, 0.661, 0.6651]]}, "run_times": ["r²SCAN and HSE06 on the channel's crystal in our DFT code (4 atoms): 11 s on 16 vCPUs (Intel Xeon).", "melt, quench and vibrations of the glass with PET-MAD, 6 runs (102 atoms): 1,011 to 1,503 s each on 4 vCPUs (Intel Xeon).", "r²SCAN relaxation of the glass in our DFT code, 6 runs (102 atoms): 425 to 1,458 s each on 16 vCPUs (Intel Xeon).", "levels of the glass in our DFT code, once with HSE06 and twice with dielectric-dependent PBE0, 6 runs (102 atoms): 861 to 1,681 s each on 16 vCPUs (Intel Xeon).", "melt and quench of the insulator on the channel with PET-MAD, 10 runs (279 atoms): 492 to 1,626 s each on 16 vCPUs (AMD EPYC, Intel Xeon).", "r²SCAN relaxation of the stack in our DFT code, 10 runs (369 atoms): 461 to 1,441 s each on 16 vCPUs (AMD EPYC, Intel Xeon)."]}